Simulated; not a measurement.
{"formula": "PdCuAg", "space_group": "C2/m", "property": "relaxed structure and formation energy", "method": {"name": "r²SCAN", "program": "dft", "known_error": "On alloys and other crystals with few anions or none in our tests, it missed measured formation enthalpies by 0.05 eV per atom and volumes by 1.5% on average. Its competing phases and elements may have used any of our builds. Put on one zero, their energies agreed within 0.13 meV per atom in nine of ten, but about one magnetic run in fifty ended in another state."}, "notes": ["A learned potential took the relaxation's first steps, and DFT finished it. No distortion of lower symmetry was looked for, except any that an order of spins or orbitals brings, so the crystal may be unstable against one.", "The hull is built from a list of measured and predicted phases of these elements, in the same method. Most of those were relaxed by a learned potential and then loosely by DFT, which in a few left the potential's cell as it was.", "In our tests the cohesive energies of 22 transition metals missed by 0.4 eV per atom on average, and a compound carries its elements' errors in proportion.", "The states at the Fermi level are averaged over about 0.1 eV.", "The formation energy is relative to fcc Pd (ferromagnetic in r²SCAN, unlike the real metal; the moments lower that metal by about 10 meV per Pd atom), fcc Cu and fcc Ag.", "Our list of phases has no other structure of this formula, so none was compared."], "structure": {"cell": {"a": 8.759, "b": 3.928, "c": 5.495, "beta": 112.31}, "sites": [["Pd", "4i", 0.0145, 0, 0.2667], ["Cu", "4i", 0.3424, 0, 0.4195], ["Ag", "4i", 0.3265, 0, 0.9042]], "relaxed_in": "r²SCAN", "before_relaxation": {"source": "a calculated one from the Alexandria database", "space_group": "C2/m", "cell": {"a": 8.837, "b": 3.895, "c": 5.641, "beta": 110.32}, "sites": [["Pd", "4i", 0.0102, 0, 0.2662], ["Cu", "4i", 0.3399, 0, 0.4215], ["Ag", "4i", 0.3282, 0, 0.9056]]}}, "values": {"formation_energy_eV_per_atom": -0.036, "energy_above_hull_meV_per_atom": 63, "cohesive_energy_eV_per_atom": 3.66, "band_gap_eV": 0.0, "states_at_fermi_level_per_eV_per_atom": 0.29, "unenhanced_sommerfeld_coefficient_mJ_per_K2_per_mol_of_atoms": 0.69, "density_g_per_cm3": 10.55, "volume_Å3_per_atom": 14.58, "magnetic_order": "none", "dimensions_of_bonding": 3, "is_polar": false, "nearest_neighbours_Å": {"Cu–Cu": 2.56, "Pd–Cu": 2.6, "Cu–Ag": 2.69}, "neighbours": {"Pd": "5 Cu (2 at 2.60, 1 at 2.67 and 2 at 2.79 Å), 2 Pd at 2.67 and 2.84 Å and 5 Ag (3 at 2.77 and 2 at 2.84 Å) [cuboctahedron]", "Cu": "3 Cu (1 at 2.56 and 2 at 2.89 Å), 5 Pd (2 at 2.60, 1 at 2.67 and 2 at 2.79 Å) and 4 Ag (2 at 2.69, 1 at 2.72 and 1 at 2.78 Å) [cuboctahedron]", "Ag": "4 Cu (2 at 2.69, 1 at 2.72 and 1 at 2.78 Å), 5 Pd (3 at 2.77 and 2 at 2.84 Å) and 3 Ag (2 at 2.80 and 1 at 2.81 Å) [cuboctahedron]"}, "lowest_mixture_of_other_formulas": [{"formula": "Pd3Cu4", "space_group": "R-3", "share_of_atoms": 0.467, "formation_energy_eV_per_atom": -0.121, "structure_is_from": "Alexandria"}, {"formula": "PdAg3", "space_group": "P4/mmm", "share_of_atoms": 0.444, "formation_energy_eV_per_atom": -0.075, "structure_is_by_analogy": true}, {"formula": "PdCu3", "space_group": "P4/mmm", "share_of_atoms": 0.089, "formation_energy_eV_per_atom": -0.102, "structure_is_from": "the Materials Project"}], "energy_above_that_mixture_meV_per_atom": 63}, "notes_on_the_results": {"notes": ["No lower state came from starting with parallel spins."]}, "run_times": {"relaxation_and_ground_state": ["The learned potential PET-MAD, first guess at the structure, which DFT may not use (6 atoms): 11 s on 4 vCPUs (AMD EPYC).", "r²SCAN single point, 5 runs (6 atoms): from 13 s (108 k-points, spin-polarised) to 36 s (972 k-points) on 4 vCPUs (Intel Xeon), summing to 2.2 min.", "r²SCAN relaxation, 2 runs (6 atoms): 14 s (480 k-points, 7 steps) and 17 s (972 k-points, 5 steps) on 16 vCPUs (Intel Xeon).", "r²SCAN single point with band energies (6 atoms, 480 k-points, bands at 614 k-points): 23 s on 16 vCPUs (Intel Xeon).", "Together these used 24 vCPU-minutes."]}}